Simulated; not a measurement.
{"formula": "V2ZnC", "space_group": "P6_3/mmc", "property": "Bader charges", "method": {"name": "r²SCAN, with Bader's analysis of the density", "program": "our DFT code", "known_error": "In our tests on over 100 crystals, our DFT code's and VASP's mean charges of an element differed by 0.01 e in the median, and by about 0.3 e at most, in perchlorates, where our DFT code's match a calculation with all the electrons."}, "notes": ["A Bader charge is not an oxidation state: in a salt it's usually smaller, and in an alloy it also counts how the atoms share the space.", "Our own script averages the atoms' charges, and gives any maximum of the density on a bond between two like atoms of a non-metal or metalloid to those atoms.", "Electrons between the atoms, as in an electride, count as an atom's unless the density has a maximum there."], "structure": {"cell": {"a": 2.892, "c": 13.023}, "sites": [["V", "4f", "1/3", "2/3", 0.5843], ["Zn", "2c", "1/3", "2/3", 0.25], ["C", "2a", 0, 0, 0]], "relaxed_in": "r²SCAN", "starting_structure": "a calculated one, made by putting other elements into a structure from the Materials Project or the Crystallography Open Database and relaxing it with the learned potential PET-OMat"}, "values": {"mean_charges_e": {"V": 1.19, "Zn": -0.55, "C": -1.82}, "mean_basin_volumes_Å3": {"V": 9.8, "Zn": 17.1, "C": 10.5}}, "ground_state": {"method": "r²SCAN", "program": "our DFT code", "energy_above_hull_meV_per_atom": 6, "magnetic_order": "none"}, "run_times": {"this_property": ["Our DFT code, r²SCAN single point with Bader charges (8 atoms, 1,156 k-points): 18 s on 4 vCPUs (AMD EPYC)."]}}